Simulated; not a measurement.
{"formula": "La2RuIrIn4", "space_group": "Amm2", "property": "Mössbauer parameters", "of": {"nucleus": "193Ir"}, "method": {"name": "r²SCAN", "program": "dft", "known_error": "These runs use's own PAW data, which differ from the ground state's."}, "notes": ["Spin–orbit coupling is left out, which can move the gradients at and beside Ir and In. In our tests it moved some heavy elements' by next to nothing, and Bi's in Bi₂Se₃ by over half."], "structure": {"cell": {"a": 8.182, "b": 4.517, "c": 10.086}, "sites": [["La", "2a", 0, 0, 0], ["La", "2b", 0.5, 0, 0.114], ["Ru", "2a", 0, 0, 0.244], ["Ir", "2b", 0.5, 0, 0.8434], ["In", "4c", 0.2012, 0, 0.7039], ["In", "4c", 0.2969, 0, 0.3996]], "relaxed_in": "r²SCAN", "starting_structure": "a calculated one from the Open Quantum Materials Database"}, "values": {"sites": {"Ir": {"isomer_shift_mm_per_s": 0.41, "quadrupole_splitting_mm_per_s": 5.96, "Vzz_1e21_V_per_m2": 38.6, "asymmetry": 0.1, "Vzz_axis": "along c (towards a neighbouring La)"}}}, "ground_state": {"method": "r²SCAN", "program": "dft", "energy_above_hull_meV_per_atom": 0, "magnetic_order": "none"}, "notes_on_the_results": {"notes": ["The parameters are for atoms at rest. Velocities are for the γ ray of 73 keV. The splitting has the sign of eQVzz, for the ground level's tabulated quadrupole moment Q of +751 mb (Stone, IAEA, INDC(NDS)-0833, 2021).", "By Löwdin's projections in the DFT code, Ir's d orbitals hold 8.18 electrons, and dxy + dx²−y² − (dxz + dyz)/2 − dz² is 0.00, with z along the axis of Vzz. These counts move charge from anions to cations, so they compare only between sites with like neighbours, and to about 0.03 electron. A positive imbalance makes Vzz more positive, but uneven p orbitals, which aren't counted, often outweigh it.", "The isomer shift is against Ir metal, from the density at the nucleus by a straight line that is fitted to the measured shifts of 7 sites. So few sites make the known error itself unsure, and five of them are complex ions, which we calculated in salts of our own choice."]}, "run_times": {"this_property": ["r²SCAN single point with electric field gradients (8 atoms, 2,160 k-points): 4.4 min on 4 vCPUs (Intel Xeon).", "r²SCAN single point with electric field gradients on a coarser k-mesh as a check (8 atoms, 1,024 k-points): 72 s on 4 vCPUs (Intel Xeon).", "r²SCAN single point (8 atoms, 480 k-points): 53 s on 4 vCPUs (AMD EPYC).", "Together these used 26 vCPU-minutes."]}}